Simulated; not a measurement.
{"formula": "Nb5Si3", "space_group": "I4/mcm", "property": "plasma frequency and Fermi velocity", "method": {"name": "r²SCAN", "program": "The DFT code and BoltzTraP2 26.3.1", "known_error": "In our tests on 28 metals, its plasma frequencies missed the measured ones by 13% in the median and were mostly too high, most of all in the magnets Fe and FeSn, at 1.7 and 2.6 times the measured."}, "notes": ["BoltzTraP2 interpolated the bands from 1380 irreducible k-points. The sums over the Fermi surface are at 300 K, without spin–orbit coupling. The plasma frequency is Drude's, unscreened. All electrons are taken to have one mean free path λ, which isn't calculated. Correlations that make electrons heavier are left out.", "The remaining notes are on the crystal's structure and ground state.", "A real form can lie above another if it is made at high pressure or temperature. DFT can also misrank two forms, as r²SCAN puts rutile above anatase, and hcp Co above bcc."], "caution": "The crystal's structure or ground state is in some doubt; see the notes after the results.", "structure": {"cell": {"a": 10.05, "c": 5.064}, "sites": [["Nb", "4b", 0, 0.5, 0.25], ["Nb", "16k", 0.0761, 0.2189, 0], ["Si", "4a", 0, 0, 0.25], ["Si", "8h", 0.1645, 0.6645, 0]], "relaxed_in": "r²SCAN", "starting_structure": "a measured one from the Crystallography Open Database"}, "values": {"plasma_frequency_eV": 2.99, "rms_fermi_velocity_1e5_m_per_s": 3.39, "resistivity_times_mean_free_path_1e-16_ohm_m2": 20.3, "lowest_plasma_frequency_eV": 2.83, "highest_plasma_frequency_eV": 3.07, "resistivity_times_mean_free_path_along_best_axis_1e-16_ohm_m2": 19.0, "resistivity_times_mean_free_path_along_worst_axis_1e-16_ohm_m2": 23.5}, "ground_state": {"method": "r²SCAN", "program": "dft", "energy_above_hull_meV_per_atom": 44, "magnetic_order": "none"}, "notes_on_the_results": {"notes": ["The plasma frequency is 3.07 eV in the ab plane and 2.83 along c, with a root mean square of 2.99.", "The resistivity times λ is 19.0 × 10⁻¹⁶ Ω m² in the ab plane and 23.5 along c, with a harmonic mean of 20.3.", "The remaining notes are on the crystal's structure and ground state.", "The crystal lies 44 meV per atom above another structure of this formula, a measured one (COD 1528784) in space group I4/mcm too but with its atoms arranged differently."]}, "run_times": {"this_property": ["r²SCAN single point with band energies, 10 runs (16 atoms, 160 k-points): from 8 s (bands at 42 k-points) to 45 s (bands at 690 k-points) on 16 vCPUs, summing to 4.2 min.", "BoltzTraP2, band interpolation and Boltzmann transport, 5 runs (16 atoms, 9 bands): from 3 s (42 irreducible k-points) to 15 s (1,380 irreducible k-points) on 4 vCPUs (Intel Xeon), summing to 29 s.", "Together these used 69 vCPU-minutes."]}}